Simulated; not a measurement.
{"formula": "VCr2Ru5", "space_group": "Fmm2", "property": "magnetic ground state among collinear orders", "method": {"name": "r²SCAN", "program": "dft", "known_error": "On metals of V to Ni other than oxides and halides in our tests, it told rightly whether a magnet has a net moment or is an antiferromagnet in 82 of 96, made strong magnets' net moments 14% too large on average, and gave moments to 13 of 22 that have no magnetic order. Its competing phases and elements may have used any of our builds. Put on one zero, their energies agreed within 0.13 meV per atom in nine of ten, but about one magnetic run in fifty ended in another state."}, "notes": ["The moments are spins alone, and a site's is that within a sphere whose radius is about 0.4 of its atom's shortest bond.", "r²SCAN puts the magnetic metals Cr, Fe and Co too low in energy beside many of their compounds, so one that has been made can seem unstable, most of all where that element is among its competing phases.", "Plain r²SCAN's moments in the antiferromagnetic metals that we tested were about right where the measured ones are large, but 1 to 2 μB too high where those are about 2 μB or less. Plain r²SCAN also gives moments, small or large, to many metals that have no magnetic order."], "caution": "Some of these results are doubtful; see the notes after them.", "structure": {"cell": {"a": 5.424, "b": 8.557, "c": 9.191}, "sites": [["V", "4a", 0, 0, 0], ["Cr", "8c", 0, 0.2441, 0.32], ["Ru", "4a", 0, 0, 0.4909], ["Ru", "8b", 0.25, 0.25, 0.0688], ["Ru", "8d", 0.2458, 0, 0.749]], "relaxed_in": "r²SCAN", "starting_structure": "a calculated one from the Alexandria database"}, "values": {"magnetic_order": "antiferromagnetic", "kind_of_order_is_decided_in_this_method": true, "net_moment_μB_per_formula_unit": 0.0, "site_moments_μB": {"Cr": [2.42, -2.42]}, "list_of_orders": [{"order": "the ground state's order (spins opposed in all of the Cr–Cr pairs at 2.75 Å, all at 4.13 Å and all at 4.57 Å)", "energy_meV_per_magnetic_atom": -84}, {"order": "spins opposed in all of the Cr–Cr pairs at 2.75 Å, all at 4.13 Å and none at 4.57 Å", "energy_meV_per_magnetic_atom": -19.9}, {"order": "parallel spins on Cr with Ru2 and Ru3 opposed", "energy_meV_per_magnetic_atom": 0}, {"order": "spins opposed in none of the Cr–Cr pairs at 2.75 Å, all at 4.13 Å and none at 4.57 Å", "energy_meV_per_magnetic_atom": 24}]}, "ground_state": {"method": "r²SCAN", "program": "dft", "energy_above_hull_meV_per_atom": 86}, "notes_on_the_results": {"notes": ["By their coarse meshes of k-points, the list's energies can be several meV off.", "Spins are opposed in all of the Cr–Cr pairs at 2.71 Å. The spins form alternating (111) layers, 2.1 Å apart.", "This is the lowest state found from 11 collinear starts. The list's distances and energies, per Cr, are from rougher runs with fewer k-points, on the structure relaxed from parallel spins. With the two compared states relaxed and with the full k-points, this state lies 94 meV per Cr below the state whose large Cr spins are parallel. The list leaves out further states, from +37 up."]}}